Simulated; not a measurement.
{"formula": "Nb4SnC2Sb", "space_group": "P-6m2", "property": "Bader charges", "method": {"name": "r²SCAN, with Bader's analysis of the density", "program": "our DFT code", "known_error": "In our tests on over 100 crystals, our DFT code's and VASP's mean charges of an element differed by 0.01 e in the median, and by about 0.3 e at most, in perchlorates, where our DFT code's match a calculation with all the electrons."}, "notes": ["A Bader charge is not an oxidation state: in a salt it's usually smaller, and in an alloy it also counts how the atoms share the space.", "Our own script averages the atoms' charges, and gives any maximum of the density on a bond between two like atoms of a non-metal or metalloid to those atoms.", "Electrons between the atoms, as in an electride, count as an atom's unless the density has a maximum there.", "The values leave out spin–orbit coupling."], "structure": {"cell": {"a": 3.311, "c": 13.428}, "sites": [["Nb", "2g", 0, 0, 0.337], ["Nb", "2h", "1/3", "2/3", 0.1704], ["Sn", "1a", 0, 0, 0], ["C", "2i", "2/3", "1/3", 0.2538], ["Sb", "1d", "1/3", "2/3", 0.5]], "relaxed_in": "r²SCAN", "starting_structure": "a calculated one from the Open Quantum Materials Database"}, "values": {"mean_charges_e": {"Nb": 1.31, "Sn": -0.68, "C": -1.89, "Sb": -0.79}, "mean_basin_volumes_Å3": {"Nb": 13.7, "Sn": 24.7, "C": 11.9, "Sb": 24.3}}, "ground_state": {"method": "r²SCAN", "program": "our DFT code", "energy_above_hull_meV_per_atom": 35, "magnetic_order": "none"}, "run_times": {"this_property": ["Our DFT code, r²SCAN single point with Bader charges (8 atoms, 900 k-points): 22 s on 4 vCPUs (AMD EPYC)."]}}